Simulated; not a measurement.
{"formula": "Ba6PdPtAu2", "space_group": "R3", "property": "electric field gradients and quadrupole couplings", "method": {"name": "r²SCAN", "program": "our DFT code", "known_error": "These runs use's own PAW data, which differ from the ground state's."}, "notes": ["The gradients are for atoms at rest. Vzz is the tensor's principal value of largest size. A coupling is the size of eQVzz/h, for the isotope's tabulated quadrupole moment Q (Stone, IAEA, INDC(NDS)-0833, 2021). A site's number counts its element's sites in the structure's order.", "Spin–orbit coupling is left out, which can move the gradients at and beside Pt and Au. In our tests it moved some heavy elements' by next to nothing, and Bi's in Bi₂Se₃ by over half.", "We haven't compared a gradient at Pt with measurement, so the known error doesn't cover it."], "caution": "Some of these results are doubtful; see the notes after them.", "structure": {"cell": {"a": 8.024, "c": 22.482}, "sites": [["Ba", "9b", 0.0024, 0.3561, 0], ["Ba", "9b", 0.0101, 0.6506, 0.4984], ["Pd", "3a", 0, 0, 0.246], ["Pt", "3a", 0, 0, 0.7457], ["Au", "3a", 0, 0, 0.4241], ["Au", "3a", 0, 0, 0.9262]], "relaxed_in": "r²SCAN", "starting_structure": "a calculated one from the Alexandria database"}, "values": {"sites": {"Ba1": {"Vzz_1e21_V_per_m2": 5.84, "asymmetry": 0.95, "isotope": "137Ba", "quadrupole_coupling_size_MHz": 33.3, "highest_NQR_line_MHz": 19.0}, "Ba2": {"Vzz_1e21_V_per_m2": 6.06, "asymmetry": 0.8, "isotope": "137Ba", "quadrupole_coupling_size_MHz": 34.6, "highest_NQR_line_MHz": 19.0}, "Pd": {"Vzz_1e21_V_per_m2": -0.27, "asymmetry": 0.0, "isotope": "105Pd", "quadrupole_coupling_size_MHz": 4.33, "highest_NQR_line_MHz": 1.3}, "Pt": {"Vzz_1e21_V_per_m2": -0.59, "asymmetry": 0.0}, "Au1": {"Vzz_1e21_V_per_m2": -2.21, "asymmetry": 0.0, "Vzz_axis": "along c", "isotope": "197Au", "quadrupole_coupling_size_MHz": 29.3, "highest_NQR_line_MHz": 14.6}, "Au2": {"Vzz_1e21_V_per_m2": -4.67, "asymmetry": 0.0, "Vzz_axis": "along c", "isotope": "197Au", "quadrupole_coupling_size_MHz": 61.8, "highest_NQR_line_MHz": 30.9}}}, "ground_state": {"method": "r²SCAN", "program": "our DFT code", "energy_above_hull_meV_per_atom": 33, "magnetic_order": "none"}, "notes_on_the_results": {"notes": ["At Au1, a coarser mesh of k-points changes the gradient by 6%.", "By Löwdin's projections in our DFT code, Au1's d orbitals hold 9.72 electrons, and dxy + dx²−y² − (dxz + dyz)/2 − dz² is 0.00, with z along the axis of Vzz; Au2's d orbitals hold 9.72 electrons, and dxy + dx²−y² − (dxz + dyz)/2 − dz² is 0.00, with z along the axis of Vzz. These counts move charge from anions to cations, so they compare only between sites with like neighbours, and to about 0.03 electron. A positive imbalance makes Vzz more positive, but uneven p orbitals, which aren't counted, often outweigh it.", "The gradient at Pd and Pt is what is left of large parts that cancel. In our repeats of gradients over 0.3 × 10²¹ V/m² that passed our other checks, our DFT code's and VASP's sizes differed by over a quarter at 3 of 36 sites of Pd.", "The gradient at Au1 and Au2 is less sure than the known error says. Those of linear gold(I) were 11 to 38% too small, and those of square-planar gold(III) up to 1.9 mm/s off, most of all where the measured one is near zero.", "At Ba1, Ba2, Pd and Pt, a coarser mesh of k-points may change the gradient by up to a quarter, or by 0.04 × 10²¹ V/m² where it is small.", "Where the asymmetry is near 1, Vzz's sign and axis say little."]}, "run_times": {"this_property": ["Our DFT code, r²SCAN single point with electric field gradients (10 atoms, 10×10×10 k-mesh): 74 s on 16 vCPUs (Intel Xeon).", "Our DFT code, r²SCAN single point with electric field gradients on a coarser k-mesh as a check (10 atoms, 448 k-points): 2.0 min on 4 vCPUs (Intel Xeon).", "Our DFT code, r²SCAN single point (10 atoms, 6×6×6 k-mesh): 21 s on 16 vCPUs (AMD EPYC).", "Together these used 33 vCPU-minutes."]}}